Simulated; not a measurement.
{"formula": "La8Rh5Cu", "space_group": "I-4", "property": "orbital make-up of the electronic states", "method": {"name": "r²SCAN, with Löwdin's projections of the states", "program": "our DFT code", "known_error": "In our tests on 61 crystals, our DFT code and VASP agreed within 0.05 eV on a centre and 1 point on a share nine times in ten, but another choice of orbitals often changes a share by 10 to 60% of itself, and typically moves a centre by 0.1 eV, or by 0.3 for an early metal's d and 0.7 for a metal's p."}, "notes": ["Our DFT code projects the states on free atoms' orbitals, made orthogonal by Löwdin's method, and our own script averages over energy, so counts and shares are approximate.", "A shell's centre is the mean energy of the middle 80% of its filled states, over all its element's atoms, and its marks are the means around their 10% and 90% points. Its count includes its share of the bonds, so a formally empty shell has one too.", "Energies are from the Fermi level, and states are counted down to −12 eV, or −17 for La 5d. A shell may have gaps between its marks, so its centre is a mean and needn't be a level. Weight in a distant band can pull a mark far out, and the centre too.", "Densities of states are of both spins, and are converged to about 5%, except beside narrow peaks and in dips. Those at the Fermi level are averaged over about 0.1 eV, so beside a steep edge they take in its tail.", "The rest of the states lies in shells that aren't named, such as most elements' outer s, or in no orbital, as between the atoms. Most metals' empty p shells aren't projected on, so their neighbours' counts and shares take in part of that weight.", "The d shell of La is wide enough to take in part of the neighbours' states, so its weight in the filled states and at the Fermi level can be too high.", "The f shell of La is empty in the free atom, so its count is mixed in from other states, and its weight in the filled states and at the Fermi level depends much on the projection."], "structure": {"cell": {"a": 9.075, "c": 8.929}, "sites": [["La", "8g", 0.0519, 0.3001, 0.9255], ["La", "8g", 0.0584, 0.1899, 0.3264], ["Rh", "2a", 0, 0, 0], ["Rh", "8g", 0.1336, 0.2456, 0.625], ["Cu", "2c", 0, 0.5, 0.25]], "relaxed_in": "r²SCAN", "starting_structure": "a calculated one from the Alexandria database"}, "values": {"filled_shells": {"La 5d": {"electrons_per_atom": 2.1, "centre_eV": -2.09, "lower_mark_eV": -3.4, "upper_mark_eV": -0.4}, "La 4f": {"electrons_per_atom": 0.2, "centre_eV": -1.99, "lower_mark_eV": -3.0, "upper_mark_eV": -0.4}, "Rh 4d": {"electrons_per_atom": 8.4, "centre_eV": -2.47, "lower_mark_eV": -3.2, "upper_mark_eV": -1.8}, "Cu 3d": {"electrons_per_atom": 9.7, "centre_eV": -3.41, "lower_mark_eV": -3.6, "upper_mark_eV": -2.9}}, "states_at_the_fermi_level_per_eV_per_atom": 0.27, "mean_states_per_eV_per_atom_in_ranges_from_the_fermi_level": {"−1.5 to 0 eV": 0.47, "−0.3 to 0 eV": 0.54, "0 to 0.3 eV": 0.69, "0 to 1.5 eV": 1.1}, "shares_at_the_fermi_level_percent": {"La 5d": 61, "Rh 4d": 11, "La 4f": 7, "Cu 3d": 1, "the rest": 21}, "states_at_the_fermi_level_per_eV_per_atom_of_its_element": {"La 5d": 0.28, "La 4f": 0.032, "Rh 4d": 0.079, "Cu 3d": 0.026}}, "ground_state": {"method": "r²SCAN", "program": "our DFT code", "energy_above_hull_meV_per_atom": 5, "magnetic_order": "none"}, "notes_on_the_results": {"notes": ["Within 1.5 eV of the Fermi level the density of states, per eV and atom and averaged over about 0.1 eV, is highest (1.52) at +1.45 eV. Within 1.5 eV of the Fermi level it is lowest (0.088) at −1.15 eV."]}, "run_times": {"this_property": ["Our DFT code, r²SCAN single point with density of states (14 atoms, 6×6×6 k-mesh, 11×11×11 k-mesh for the density of states): 2.1 min on 16 vCPUs (AMD EPYC)."]}}